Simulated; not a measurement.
{"formula": "LiPuH2Cl8", "space_group": "P-1", "property": "electric field gradients and quadrupole couplings", "method": {"name": "r²SCAN+rVV10", "program": "dft", "known_error": "In our tests on 74 crystals, none a known magnet or with a U, 83 quadrupole couplings lay typically 10% from the measured ones, but small ones can be far off, and in four salts with nearly degenerate d orbitals Fe's Mössbauer splittings were mostly 1.6 to 3 times too large."}, "notes": ["The gradients are for atoms at rest. Vzz is the tensor's principal value of largest size. A coupling is the size of eQVzz/h, for the isotope's tabulated quadrupole moment Q (Stone, IAEA, INDC(NDS)-0833, 2021). A site's number counts its element's sites in the structure's order.", "Spin–orbit coupling is left out, which can move the gradients at and beside Pu. In our tests it moved some heavy elements' by next to nothing, and Bi's in Bi₂Se₃ by over half.", "The gradients are those of the magnetic state, whose order, uneven filling of the orbitals or slight distortion can give a site a gradient or an asymmetry that the structure's symmetry forbids. Where it makes a site's atoms differ, the largest is given. An NQR line leaves out the hyperfine field of that order, which would split it.", "Our tests had no ²H.", "The remaining notes are on the crystal's structure and ground state.", "A partly filled 5f shell has several states in r²SCAN, and a calculation can end in one that is up to 0.1 eV per atom above the lowest, with another gap and another ranking of the magnetic orders.", "r²SCAN puts the filled 5f levels of plutonium too high and the empty ones too low, so the real gap may be much wider than r²SCAN's, as it was by 1.5 to 2 eV in our tests of three dioxides.", "r²SCAN+rVV10 can choose the wrong magnetic order, or give one to a crystal that really has none."], "caution": "The crystal's structure or ground state is in some doubt; see the notes after the results.", "values": {"sites": {"Li": {"Vzz_1e21_V_per_m2": 0.018, "asymmetry": 0.24, "isotope": "7Li", "quadrupole_coupling_size_MHz": 0.017, "highest_NQR_line_MHz": 0.009}, "Pu": {"Vzz_1e21_V_per_m2": null}, "H": {"Vzz_1e21_V_per_m2": 2.32, "asymmetry": 0.03, "isotope": "2H", "quadrupole_coupling_size_MHz": 0.16, "highest_NQR_line_MHz": 0.121}, "Cl1": {"Vzz_1e21_V_per_m2": 8.38, "asymmetry": 0.44, "Vzz_axis": "towards a neighbouring Pu", "isotope": "35Cl", "quadrupole_coupling_size_MHz": 16.6, "highest_NQR_line_MHz": 8.54}, "Cl2": {"Vzz_1e21_V_per_m2": 8.43, "asymmetry": 0.45, "Vzz_axis": "towards a neighbouring Pu", "isotope": "35Cl", "quadrupole_coupling_size_MHz": 16.7, "highest_NQR_line_MHz": 8.61}, "Cl3": {"Vzz_1e21_V_per_m2": 8.97, "asymmetry": 0.39, "Vzz_axis": "towards a neighbouring Pu", "isotope": "35Cl", "quadrupole_coupling_size_MHz": 17.7, "highest_NQR_line_MHz": 9.09}, "Cl4": {"Vzz_1e21_V_per_m2": 29.8, "asymmetry": 0.15, "Vzz_axis": "towards a neighbouring H", "isotope": "35Cl", "quadrupole_coupling_size_MHz": 58.9, "highest_NQR_line_MHz": 29.5}}}, "structure": {"cell": {"a": 5.995, "b": 6.3, "c": 7.36, "alpha": 90.09, "beta": 89.85, "gamma": 90.28}, "sites": [["Li", "1a", 0, 0, 0], ["Pu", "1b", 0, 0, 0.5], ["H", "2i", 0.2731, 0.6491, 0.8265], ["Cl", "2i", 0.2312, 0.1688, 0.747], ["Cl", "2i", 0.2331, 0.1644, 0.252], ["Cl", "2i", 0.2514, 0.6845, 0.505], ["Cl", "2i", 0.2621, 0.6763, 1.0011]], "relaxed_in": "r²SCAN+rVV10", "starting_structure": "a calculated one from the Alexandria database"}, "ground_state": {"method": "r²SCAN+rVV10", "program": "dft", "energy_above_hull_meV_per_atom": 36, "magnetic_order": "antiferromagnetic"}, "notes_on_the_results": {"notes": ["In 10²¹ V/m², Vzz comes out as +6.75 (asymmetry 0.57) at Pu. That isn't given as a value, since the f shell may be partly filled, and this calculation can't be relied on for which of its orbitals are filled.", "By Löwdin's projections, Cl2's p orbital along the axis of Vzz holds 1.66 electrons, and the two across it 1.82 each on average; Cl3's p orbital along the axis of Vzz holds 1.64 electrons, and the two across it 1.80 each on average; Cl4's p orbital along the axis of Vzz holds 1.39 electrons, and the two across it 1.97 each on average. These counts move charge from anions to cations, so they compare only between sites with like neighbours, and to about 0.03 electron. In our tests such counts followed large changes of a gradient, but not always those of about 10%.", "The remaining notes are on the crystal's structure and ground state.", "The ground state's moments on plutonium are the spins alone, without the orbital moments that spin–orbit coupling brings. The real moments on plutonium, and their order, may be quite different, or they may vanish."]}, "run_times": {"this_property": ["r²SCAN+rVV10 single point with electric field gradients (24 atoms, 72 k-points, spin-polarised): 4.9 min on 16 vCPUs (AMD EPYC).", "r²SCAN+rVV10 single point (24 atoms, 72 k-points, spin-polarised): 7.0 min on 16 vCPUs (Intel Xeon).", "Together these used 3.2 vCPU-hours."]}}